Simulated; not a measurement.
{"formula": "SrMg4Ga", "space_group": "Cmcm", "property": "orbital make-up of the electronic states", "method": {"name": "r²SCAN, with Löwdin's projections of the states", "program": "our DFT code", "known_error": "In our tests on 61 crystals, our DFT code and VASP agreed within 0.05 eV on a centre and 1 point on a share nine times in ten, but another choice of orbitals often changes a share by 10 to 60% of itself, and typically moves a centre by 0.1 eV, or by 0.3 for an early metal's d and 0.7 for a metal's p."}, "notes": ["Our DFT code projects the states on free atoms' orbitals, made orthogonal by Löwdin's method, and our own script averages over energy, so counts and shares are approximate.", "A shell's centre is the mean energy of the middle 80% of its filled states, over all its element's atoms, and its marks are the means around their 10% and 90% points. Its count includes its share of the bonds, so a formally empty shell has one too.", "Energies are from the Fermi level, and states are counted down to −17 eV. A shell may have gaps between its marks, so its centre is a mean and needn't be a level. Weight in a distant band can pull a mark far out, and the centre too.", "Densities of states are of both spins, and are converged to about 5%, except beside narrow peaks and in dips. Those at the Fermi level are averaged over about 0.1 eV, so beside a steep edge they take in its tail.", "The empty d shell of Sr is projected on for the shares, and not for the counts.", "The d shell of Sr is wide enough to take in part of the neighbours' states, so its weight at the Fermi level can be too high."], "caution": "Some of these results are doubtful; see the notes after them.", "values": {"filled_shells": {"Ga 4s": {"electrons_per_atom": 1.7, "centre_eV": -6.25, "lower_mark_eV": -7.7, "upper_mark_eV": -2.4}, "Ga 4p": {"electrons_per_atom": 3.9, "centre_eV": -1.94, "lower_mark_eV": -4.0, "upper_mark_eV": -0.4}}, "states_at_the_fermi_level_per_eV_per_atom": 0.5, "mean_states_per_eV_per_atom_in_ranges_from_the_fermi_level": {"−1.5 to 0 eV": 0.5, "−0.3 to 0 eV": 0.52, "0 to 0.3 eV": 0.4, "0 to 1.5 eV": 0.37}, "shares_at_the_fermi_level_percent": {"Sr 4d": 33, "Ga 4p": 23, "Ga 4s": 1, "the rest": 43}, "states_at_the_fermi_level_per_eV_per_atom_of_its_element": {"Sr 4d": 1.0, "Ga 4s": 0.028, "Ga 4p": 0.69}}, "structure": {"cell": {"a": 4.461, "b": 17.728, "c": 7.806}, "sites": [["Sr", "4c", 0, 0.376, 0.25], ["Mg", "4a", 0, 0, 0], ["Mg", "4c", 0, 0.5806, 0.25], ["Mg", "8f", 0, 0.1863, 0.0619], ["Ga", "4c", 0, 0.7376, 0.25]], "relaxed_in": "r²SCAN", "starting_structure": "a calculated one from the Alexandria database"}, "ground_state": {"method": "r²SCAN", "program": "our DFT code", "energy_above_hull_meV_per_atom": 33, "magnetic_order": "none"}, "notes_on_the_results": {"notes": ["Within 1.5 eV of the Fermi level the density of states, per eV and atom and averaged over about 0.1 eV, is highest (0.59) at −0.35 eV. It stays above half of that from −2.98 to +0.38 eV, which reaches beyond those 1.5 eV. Within 1.5 eV of the Fermi level it is lowest (0.28) at +0.50 eV.", "The rest of the states lies in shells that aren't named, such as most elements' outer s, or in no orbital, as between the atoms. At the Fermi level it is so large that the named shells are a poor description. Most metals' empty p shells aren't projected on, so their neighbours' counts and shares take in part of that weight."]}, "run_times": {"this_property": ["Our DFT code, r²SCAN single point with density of states, 2 runs (12 atoms, 320 k-points, 2,025-point k-mesh for the density of states): 44 to 48 s each on 16 vCPUs (AMD EPYC).", "Of these, the runs added for the analysis of the shells (methods run: r²SCAN) used 13 vCPU-minutes.", "Of these, the runs added for the analysis of the Fermi level (methods run: r²SCAN) used 12 vCPU-minutes.", "A calculation may also rest on runs that weren't added for it."]}}